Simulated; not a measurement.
{"film": "amorphous As₂Se₃", "guest": "K", "charge": "+1", "method": "Plane-wave PAW DFT in our DFT code, at Γ, in fixed periodic cells with one added atom of the guest. Many starts were proposed by a learned potential, and r²SCAN found every structure here, with a cutoff of 330 eV, coarse grids and a held total spin. Energies are single points at those structures, with a free spin and the program's search for lower electronic states, in r²SCAN, r²SCAN+rVV10 and PBEsol at 570 eV, and in HSE06 and DD-PBE0 at 510 eV. (The cutoffs are smooth, and the program's warnings quote their upper ends, 10% higher.) Another method may prefer another site, spin or path than r²SCAN's. DD-PBE0 is PBE0 with 1/ε∞ of exact exchange, here 0.13. A full shell with a wide gap was tested for a magnetic state only in r²SCAN. There is no spin–orbit coupling, and no thermal or zero-point term. A cell's highest filled and lowest empty Kohn–Sham levels are given where they lie at the guest, shifted for its images, which can put them outside the gap.", "cells": "The film is modelled by 6 periodic cells, with no surface, which were chosen from 10 for a low energy and a wide gap. First a learned NEP potential quenched them from the melt at a median rate of about 0.5 K/ps under 0.3 GPa, and the learned PET-MAD-S 1.6 annealed those. r²SCAN, in an earlier build of our DFT code, then aged each by keeping whichever of over 100 local disturbances lowered it, and r²SCAN+rVV10 relaxed it to zero stress. This record uses 2 of them.", "check_against_measurements": "r²SCAN's barriers of Ag⁺ and Au⁺ are 33% and 23% under tracers' 0.89 and 1.15 eV in bulk glass (Süptitz and Willert, phys. stat. sol. (a), 1975). In the method's main check, which it missed, singly charged ions' barriers in SiO₂ and As₂Se₃ were about a quarter too low.", "known_errors": "Cells' barriers scatter by a median 21% of their mean. A missed chain leaves a barrier too high, and a missed site too low. Searched twice as hard from another seed, 11 barriers under 2.8 eV moved by a mean of 7% (37% at worst). Higher ones are usually too high: 11 moved by a mean of 12% (39% at worst), mostly downwards. The RPA, at r²SCAN's structures, differed from 113 full shells' barriers by a mean of 4%, and VASP's r²SCAN from 14 barriers by 1%. In cells four times as large, 9 barriers at charge +1 moved by a mean of 1.4%, and 3 other saddles weren't found again. Real films have rarer and deeper traps, and other defects, than a few small cells do.", "film_alone": {"atoms_in_a_cell": {"As": 42, "Se": 63}, "density_g_per_cm3": 4.47, "r²SCAN_permittivity_at_Γ_as_a_median_of_three_cells": {"static": 10.57, "optical": 7.47}, "gap_at_Γ_eV": {"r²SCAN": 1.52, "r²SCAN+rVV10": 1.5, "PBEsol": 1.23, "HSE06": 2.0, "DD-PBE0": 2.0}, "flaws_summed_over_these_cells": {"As with 4 bonds": 1, "Se with 3 bonds": 2, "Se with 1 bonds": 1}}, "definitions": "A cell's barrier is the highest top on the lowest chain of hops found that takes the guest from its lowest site to a site at least 10 Å away, and counts from the lowest site. The search, in r²SCAN, pulled the guest from the low sites in many directions, ran elastic bands between some of them, converged the saddles that mattered, and relaxed to both sides of each. The other methods were run only at the first site and r²SCAN's one or two highest tops, so they can miss their own highest. It's that atom's own barrier, with no field and no other defect. The charge is the whole cell's, and the barrier has no correction for its images. The film's strain energy is that of its atoms as they stand, with the guest taken away, over the untouched film. Its lasting change compares the last site with the first, each emptied and relaxed. Two of the film's atoms count as bonded up to 0.33 Å over their covalent radii's sum, unless both are Si, Ge, B or P and they share two or more N, O or C neighbours. A bond is listed as broken or made only if their distance also changes by over 0.5 Å, and a metal's contacts with metals, Si or Ge aren't listed.", "this_charge's_mean_energy_over_the_stablest_at_mid-gap_eV": {"r²SCAN": 0.0, "HSE06": 0.0}, "mean_barrier_eV": {"r²SCAN": 0.83, "r²SCAN+rVV10": 0.83, "PBEsol": 0.56, "HSE06": 0.8, "DD-PBE0": 0.76}, "methods_spread_percent_of_r²SCAN's": 33, "methods_agree_on_the_cells'_order": true, "rates": {"about": "log₁₀ of the rate a second of such a move, from each method's mean barrier, with an assumed prefactor of 10¹³ a second, no field, and the film and the charge unchanged. An error of 0.2 eV is 1.5 powers of ten at 400 °C.", "100 °C": {"r²SCAN": 1.8, "r²SCAN+rVV10": 1.8, "PBEsol": 5.4, "HSE06": 2.2, "DD-PBE0": 2.7, "r²SCAN's_slowest_and_fastest_cells": [-0.9, 4.4]}, "400 °C": {"r²SCAN": 6.8, "r²SCAN+rVV10": 6.8, "PBEsol": 8.8, "HSE06": 7.0, "DD-PBE0": 7.3, "r²SCAN's_slowest_and_fastest_cells": [5.3, 8.3]}}, "by_cell": {"cell 1": {"search": "86 pulls and 9 bands met 34 sites and 11 converged saddles, in 5,029 force calls, until nothing was left to try.", "barrier_eV": {"r²SCAN": 0.63, "r²SCAN+rVV10": 0.64, "PBEsol": 0.44, "HSE06": 0.64, "DD-PBE0": 0.59}, "r²SCAN": {"lowest_site": {"film's_bonds_changed": "none", "neighbours_Å": "Se 3.20, Se 3.30, Se 3.37, Se 3.39, As 3.40, Se 3.40, As 3.45, As 3.71", "guest's_Bader_charge_e": 0.82, "cell's_moment_μB": 0, "film's_strain_energy_eV": 0.22, "atoms_within_3.6_Å_of_the_guest_xyz": "Se -2.15 -0.48 -2.33; Se 3.09 -0.61 -0.99; Se -0.24 3.22 -0.94; Se -0.04 0.52 3.35; As 1.43 2.98 0.81; Se 0.55 -2.85 -1.79; As -1.37 -1.48 2.80"}, "highest_top": {"distance_from_the_lowest_site_Å": 3.3, "film's_bonds_changed_since_then": "none", "neighbours_Å": "Se 3.10, Se 3.11, Se 3.20, As 3.21, Se 3.24, Se 3.31", "guest's_Bader_charge_e": 0.81, "cell's_moment_μB": 0, "film's_strain_energy_eV": 0.77, "atoms_within_3.6_Å_of_the_guest_xyz": "Se -1.23 0.06 -2.84; Se 1.65 2.34 -1.21; Se 1.08 -0.84 2.89; As -1.21 -1.75 2.41; Se 1.55 -2.04 -1.99; Se -1.41 2.48 1.67"}, "hops": [{"top_eV": 0.63, "neighbours_at_the_top_Å": "Se 3.10, Se 3.11, Se 3.20, As 3.21, Se 3.24, Se 3.31", "next_site_eV": 0.27, "neighbours_there_Å": "Se 3.13, Se 3.17, Se 3.21, Se 3.27, As 3.39, Se 3.41, Se 3.48, As 3.49, As 3.52", "guest_moves_Å": 5.2, "film's_largest_move_Å": 1.7}, {"top_eV": 0.45, "neighbours_at_the_top_Å": "Se 3.16, Se 3.18, Se 3.27, Se 3.29, As 3.39, Se 3.43, Se 3.44, As 3.47, Se 3.61", "next_site_eV": 0.35, "neighbours_there_Å": "Se 3.20, Se 3.21, Se 3.24, Se 3.36, As 3.37, Se 3.39, Se 3.42, As 3.45, Se 3.50", "guest_moves_Å": 1.3, "film's_largest_move_Å": 1.9, "lesser_sites_passed": 1}, {"top_eV": 0.51, "neighbours_at_the_top_Å": "Se 3.09, Se 3.18, Se 3.19, Se 3.22, As 3.48, Se 3.61", "next_site_eV": 0.24, "neighbours_there_Å": "Se 3.18, As 3.23, Se 3.28, Se 3.29, Se 3.37, As 3.47, Se 3.55", "guest_moves_Å": 3.9, "film's_largest_move_Å": 1.8, "lesser_sites_passed": 1}, {"top_eV": 0.31, "neighbours_at_the_top_Å": "Se 3.17, As 3.24, Se 3.26, Se 3.30, Se 3.36, As 3.49, Se 3.53", "next_site_eV": 0.25, "neighbours_there_Å": "Se 3.17, Se 3.23, Se 3.26, As 3.27, Se 3.35, Se 3.54, As 3.54, As 3.66, Se 3.81", "guest_moves_Å": 0.3, "film's_largest_move_Å": 1.7}, {"top_eV": 0.62, "neighbours_at_the_top_Å": "Se 3.06, Se 3.10, Se 3.33, Se 3.39, Se 3.46, Se 3.49, As 3.73, Se 3.76", "next_site_eV": 0.28, "neighbours_there_Å": "Se 3.11, Se 3.13, Se 3.18, Se 3.44, As 3.51, Se 3.58, Se 3.64, Se 3.69, Se 3.74", "guest_moves_Å": 5.7, "film's_largest_move_Å": 0.9, "lesser_sites_passed": 3}], "film's_bonds_changed_at_the_end": "none", "lasting_change_in_the_film_eV": -0.04}}, "cell 2": {"search": "82 pulls and 2 bands met 45 sites and 7 converged saddles, in 4,611 force calls, of which the last 3,710 gained little or nothing.", "barrier_eV": {"r²SCAN": 1.03, "r²SCAN+rVV10": 1.01, "PBEsol": 0.68, "HSE06": 0.95, "DD-PBE0": 0.93}, "r²SCAN": {"lowest_site": {"film's_bonds_changed": "none", "neighbours_Å": "Se 3.23, Se 3.24, Se 3.31, Se 3.31, Se 3.35, Se 3.46, Se 3.51, Se 3.59", "guest's_Bader_charge_e": 0.82, "cell's_moment_μB": 0, "film's_strain_energy_eV": 0.29, "atoms_within_3.6_Å_of_the_guest_xyz": "Se -1.50 2.57 -1.27; Se -1.89 -2.33 1.20; Se -0.58 -0.89 -3.13; Se 3.26 -0.09 -0.55; Se 0.58 2.72 1.87; Se -1.47 1.72 2.61; Se 1.96 -0.67 2.84; Se 1.70 -3.16 0.11"}, "highest_top": {"distance_from_the_lowest_site_Å": 8.3, "film's_bonds_changed_since_then": {"broken": {"As–Se": 1}, "made": {"As–Se": 1}}, "neighbours_Å": "Se 3.16, Se 3.18, Se 3.26, Se 3.32, As 3.65, Se 3.73", "guest's_Bader_charge_e": 0.85, "cell's_moment_μB": 0, "film's_strain_energy_eV": 1.03, "atoms_within_3.6_Å_of_the_guest_xyz": "Se 2.81 -1.39 -0.40; Se -2.23 2.26 -0.17; Se -0.32 -3.13 -0.85; Se 2.11 2.29 -1.14"}, "hops": [{"top_eV": 0.52, "top_is": "the highest point of a pull or a band, as no saddle converged", "neighbours_at_the_top_Å": "Se 3.13, Se 3.15, Se 3.21, Se 3.25, Se 3.43, Se 3.55, As 3.68", "next_site_eV": 0.12, "neighbours_there_Å": "Se 3.26, Se 3.33, Se 3.33, Se 3.44, Se 3.73, Se 3.76", "guest_moves_Å": 5.6, "film's_largest_move_Å": 0.9}, {"top_eV": 1.03, "neighbours_at_the_top_Å": "Se 3.16, Se 3.18, Se 3.26, Se 3.32, As 3.65, Se 3.73", "next_site_eV": 0.88, "neighbours_there_Å": "Se 3.11, As 3.16, Se 3.17, Se 3.21, Se 3.26, Se 3.29, Se 3.45", "guest_moves_Å": 4.8, "film's_largest_move_Å": 1.4, "lesser_sites_passed": 1}], "film's_bonds_changed_at_the_end": {"broken": {"As–Se": 1}, "made": {"As–Se": 1}}, "lasting_change_in_the_film_eV": 0.0}}}, "doubts": ["Some of these results are doubtful; see the notes after them."], "notes_on_the_results": {"doubts": ["At the lowest site in cell 1, the guest binds to or undoes a flaw of the cell's own (As with 4 bonds), which may hold some of the charge, and may be rarer in a real film."]}, "run_times": ["further relaxations at one charge, in r²SCAN at the searches' cutoff, in our DFT code, 2 runs (106 atoms): 56 to 69 s each on one H100.", "a stretch of the search for hops, in r²SCAN at the searches' cutoff, in our DFT code, 2 runs (106 atoms): 501 to 508 s each on one H100.", "single points in r²SCAN, with the search for lower states, in our DFT code, 6 runs (105 to 106 atoms): 383 to 1,171 s each on 8 vCPUs (AMD EPYC 9755).", "single points in r²SCAN, then r²SCAN+rVV10, then PBEsol, with the search for lower states, in our DFT code, 5 runs (106 atoms): 332 to 612 s each on 8 vCPUs (AMD EPYC 9755).", "single points in HSE06, then DD-PBE0, with the search for lower states, in our DFT code, 5 runs (106 atoms): 22 to 94 s each on one H100.", "relaxations of the film with the guest taken out, in r²SCAN at the searches' cutoff, in our DFT code, 2 runs (105 atoms): 289 to 319 s each on 4 vCPUs (AMD EPYC 9755)."]}